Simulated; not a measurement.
{"formula": "BaPd2S4", "space_group": "P2_1/m", "property": "point defect", "of": {"defect": "Cl on S's site", "site": ["S", "2e", 0.7964, 0.25, 0.5094]}, "method": {"name": "HSE06 supercell at one k-point, with the atoms held where r²SCAN left them after a search in PBEsol, and corrected for its size", "program": "VASP 6.6.1, with our DFT code for the band gap and the permittivities, and pydefect 0.10.1 for the correction", "known_error": "Twenty donors' levels were 0.13 eV from measured ones on average, but the eight deeper than 0.1 eV were 0.3 off and the worst 1.2."}, "notes": ["Only the nearest neighbours are listed, so longer bonds may be left out."], "values": {"host_band_gap_eV": 1.78, "stable_charges": [1, 0, -1], "transition_levels": [{"charges": "+1/0", "above_valence_band_eV": 0.59, "below_conduction_band_eV": 1.2}, {"charges": "0/-1", "above_valence_band_eV": 1.17, "below_conduction_band_eV": 0.61}]}, "structure": {"cell": {"a": 6.753, "b": 6.82, "c": 7.269, "beta": 110.05}, "sites": [["Ba", "2e", 0.285, 0.25, 0.4945], ["Pd", "2a", 0, 0, 0], ["Pd", "2e", 0.517, 0.25, 0.0109], ["S", "2e", 0.0263, 0.25, 0.7876], ["S", "2e", 0.7964, 0.25, 0.5094], ["S", "4f", 0.3675, 0.0046, 0.1443]], "relaxed_in": "r²SCAN", "starting_structure": "a calculated one from the Materials Project"}, "ground_state": {"method": "r²SCAN", "program": "our DFT code", "energy_above_hull_meV_per_atom": 0, "magnetic_order": "none"}, "notes_on_the_results": {"notes": ["Charges from +1 to −1 were calculated, in a supercell of 56 atoms whose images lie 10.5 Å apart. There, at one mean-value k-point, away from Γ, VASP relaxed 13 defect structures with PBEsol, and then, with r²SCAN, the best at each charge that the defect held. A relaxation stops, often at its first step in the second functional, once it is predicted to gain under 4 meV more in the first or 8 meV in the second, and that gain is counted. One that runs out of steps may have up to 50 meV left. The size correction (after Kumagai and Oba) uses a static permittivity of 12.5 to 15.5 by axis. Of three sites it is on the one that is lowest at a charge of +1, by 0.42 and 0.98 eV in PBEsol. Its other charges were started only there, and on another site its levels may differ.", "VASP then ran HSE06 on three of the defect's structures and on the perfect cell, with the atoms held. Those are the states that were stable in r²SCAN or might become so, and the hybrid hasn't tested any other charge. The valence-band top is the perfect cell's highest level, moved by r²SCAN's step from its k-point to the true top, and the gap of 1.8 eV is HSE06's by our DFT code.", "As the Fermi level rises through the gap, the defect's charge goes from +1 to 0, then −1. (+1/0) lies 0.59 eV above the valence-band top and 1.20 eV below the conduction-band bottom. (0/−1) lies 1.17 eV above the valence-band top and 0.61 eV below the conduction-band bottom.", "Counting from the valence-band top, the study from r²SCAN's energies, in the same gap, has (+1/0) at 0.74 eV; (0/−1) at 1.28 eV.", "At a charge of +1, it has 1 S at 2.63 Å, where S had 1 S at 2.09 Å. At a charge of 0, with one unpaired electron and 54% of the atoms' spin on one S, it has 3 S at 2.92 to 3.40 Å, 1 Pd at 2.98 Å and 3 Ba at 3.16 to 3.54 Å, where S had 1 S at 2.09 Å and 3 Ba at 3.34 to 3.45 Å, and lies 0.6 Å off the site. At a charge of −1, it has 1 Pd at 2.81 Å, 2 Ba at 3.01 to 3.22 Å and 2 S at 3.06 to 3.23 Å, where S had 1 S at 2.09 Å, and lies 1.2 Å off the site.", "The remaining notes are on the crystal's structure and ground state.", "At its size, the gap in r²SCAN is typically 20 to 40% too narrow, by our tests, and can be under half the real one."]}, "run_times": {"this_property": ["Our DFT code, r²SCAN single point (14 atoms, 36 k-points): 8 s on 4 vCPUs (AMD EPYC).", "Our DFT code, HSE06 single point with band energies (14 atoms, 48 k-points, bands at 3 k-points): 3.5 min on 16 vCPUs (AMD EPYC).", "Our DFT code, r²SCAN single point with band energies (14 atoms, 72 k-points, bands at 4 k-points): 13 s on 4 vCPUs (AMD EPYC).", "Our DFT code, r²SCAN DFPT Γ-point phonons, permittivity and Born charges with their ground state (14 atoms, 72 k-points, further k-points of its own for the field's response): 58 s on 16 vCPUs (AMD EPYC).", "pydefect, finite-size charge corrections, 14 runs: 2 s each on 4 vCPUs (AMD EPYC), summing to 28 s.", "Its runs, timed or not, include those on the perfect crystal, and the semilocal search for the defect's structures."]}}